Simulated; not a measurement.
{"formula": "ScMgCu4Sn2", "space_group": "P4/mmm", "property": "relaxed structure and formation energy", "method": {"name": "r²SCAN", "program": "dft", "known_error": "On alloys and other crystals with few anions or none in our tests, it missed measured formation enthalpies by 0.05 eV per atom and volumes by 1.5% on average. Its competing phases and elements may have used any of our builds. Put on one zero, their energies agreed within 0.13 meV per atom in nine of ten, but about one magnetic run in fifty ended in another state."}, "notes": ["A learned potential took the relaxation's first steps, and DFT finished it. No distortion of lower symmetry was looked for, except any that an order of spins or orbitals brings, so the crystal may be unstable against one.", "The values with spin–orbit coupling rest on a further run, with no atom moved. All the others leave it out.", "The hull is built from a list of measured and predicted phases of these elements, in the same method. Most of those were relaxed by a learned potential and then loosely by DFT, which in a few left the potential's cell as it was.", "In our tests the cohesive energies of 22 transition metals missed by 0.4 eV per atom on average, and a compound carries its elements' errors in proportion.", "The states at the Fermi level are averaged over about 0.1 eV.", "A label such as Sn1 counts that element's sites, in the structure's order.", "The formation energy is relative to hcp Sc (ferromagnetic in r²SCAN, unlike the real metal; the moments lower that metal by about 40 meV per Sc atom), hcp Mg, fcc Cu and grey Sn.", "Our list of phases has no other structure of this formula, so none was compared.", "r²SCAN puts grey tin, the reference for Sn, about 0.1 eV per atom too far below white tin, the metal (against the real difference in Mehl et al., arXiv:2010.07168). So a metal's formation energy can be about 0.1 eV too high for each Sn atom, as our fit to measured intermetallics also finds, with a wide scatter. That changes its energy above the hull only where elemental Sn is a competing phase."], "values": {"formation_energy_eV_per_atom": -0.178, "energy_above_hull_meV_per_atom": 132, "cohesive_energy_eV_per_atom": 3.66, "band_gap_eV": 0.0, "states_at_fermi_level_per_eV_per_atom": 0.25, "unenhanced_sommerfeld_coefficient_mJ_per_K2_per_mol_of_atoms": 0.59, "density_g_per_cm3": 7.26, "volume_Å3_per_atom": 16.03, "magnetic_order": "none", "formation_energy_with_spin_orbit_eV_per_atom": -0.177, "band_gap_with_spin_orbit_eV": 0.0, "states_at_fermi_level_with_spin_orbit_per_eV_per_atom": 0.25, "dimensions_of_bonding": 3, "is_polar": false, "nearest_neighbours_Å": {"Cu–Sn": 2.72, "Mg–Cu": 2.72, "Sc–Cu": 2.79}, "neighbours": {"Sc": "8 Cu at 2.79 Å and 6 Sn (4 at 3.11 and 2 at 3.32 Å)", "Mg": "8 Cu at 2.72 Å and 4 Sn at 3.11 Å [2 more Sn at 3.32 Å]", "Cu": "2 Mg at 2.72 Å, 4 Sn (2 at 2.72 and 2 at 2.79 Å), 2 Sc at 2.79 Å and 4 Cu at 3.11 Å", "Sn1": "8 Cu at 2.72 Å, 4 Mg at 3.11 Å and 2 Sc at 3.32 Å", "Sn2": "8 Cu at 2.79 Å and 4 Sc at 3.11 Å"}, "lowest_mixture_of_other_formulas": [{"formula": "MgCu4Sn", "space_group": "F-43m", "share_of_atoms": 0.5, "formation_energy_eV_per_atom": -0.118, "structure_is_from": "the Materials Project"}, {"formula": "ScCuSn", "space_group": "F-43m", "share_of_atoms": 0.375, "formation_energy_eV_per_atom": -0.607, "structure_is_by_analogy": true}, {"formula": "MgCuSn", "space_group": "F-43m", "share_of_atoms": 0.125, "formation_energy_eV_per_atom": -0.189, "structure_is_from": "the Materials Project"}], "energy_above_that_mixture_meV_per_atom": 132}, "structure": {"cell": {"a": 4.393, "c": 6.646}, "sites": [["Sc", "1a", 0, 0, 0], ["Mg", "1d", 0.5, 0.5, 0.5], ["Cu", "4i", 0, 0.5, 0.2577], ["Sn", "1b", 0, 0, 0.5], ["Sn", "1c", 0.5, 0.5, 0]], "relaxed_in": "r²SCAN", "before_relaxation": {"source": "a calculated one from the Open Quantum Materials Database", "space_group": "P4/mmm", "cell": {"a": 4.456, "c": 6.622}, "sites": [["Sc", "1a", 0, 0, 0], ["Mg", "1d", 0.5, 0.5, 0.5], ["Cu", "4i", 0, 0.5, 0.258], ["Sn", "1b", 0, 0, 0.5], ["Sn", "1c", 0.5, 0.5, 0]]}}, "notes_on_the_results": {"notes": ["No lower state came from starting with parallel or opposed spins."]}, "run_times": {"relaxation_and_ground_state": ["The learned potential PET-MAD, first guess at the structure, which DFT may not use (8 atoms): 28 s on 4 vCPUs (AMD EPYC).", "r²SCAN single point, 9 runs: from 8 s (8 atoms, 256 k-points, light settings) to 48 s (16 atoms, 128 k-points, spin-polarised, light settings) on 4 vCPUs (Intel Xeon), summing to 4.2 min.", "r²SCAN single point (16 atoms, 128 k-points, spin-polarised, light settings): 14 s on 16 vCPUs (Intel Xeon).", "r²SCAN relaxation (8 atoms, 294 k-points, 5 steps): 23 s on 4 vCPUs (Intel Xeon).", "r²SCAN relaxation (8 atoms, 640 k-points, 4 steps): 10 s on 16 vCPUs (Intel Xeon).", "r²SCAN single point with band energies (8 atoms, 384 k-points, bands at 179 k-points): 23 s on 4 vCPUs (Intel Xeon).", "r²SCAN single point with density of states (8 atoms, 245 k-points, 1,960-point k-mesh for the density of states): 27 s on 4 vCPUs (Intel Xeon).", "r²SCAN+SOC single point with density of states (8 atoms, 245 k-points, 1,960-point k-mesh for the density of states): 25 s on 16 vCPUs (Intel Xeon).", "Together these used 36 vCPU-minutes."]}}